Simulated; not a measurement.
{"formula": "Ta3VRu", "space_group": "C2/m", "property": "plasma frequency and Fermi velocity", "method": {"name": "r²SCAN", "program": "The DFT code and BoltzTraP2 26.3.1", "known_error": "In our tests on 28 metals, its plasma frequencies missed the measured ones by 13% in the median and were mostly too high, most of all in the magnets Fe and FeSn, at 1.7 and 2.6 times the measured."}, "notes": ["BoltzTraP2 interpolated the bands from 2731 irreducible k-points. The sums over the Fermi surface are at 300 K, without spin–orbit coupling. The plasma frequency is Drude's, unscreened. All electrons are taken to have one mean free path λ, which isn't calculated. Correlations that make electrons heavier are left out.", "These are the figures of the magnetic order that is given, and can change much with that order."], "caution": "The crystal's structure or ground state is in some doubt; see the notes after the results.", "structure": {"cell": {"a": 10.153, "b": 3.15, "c": 10.089, "beta": 90.7}, "sites": [["Ta", "4i", 0.1426, 0, 0.4546], ["Ta", "4i", 0.251, 0, 0.7495], ["Ta", "4i", 0.3561, 0, 0.0483], ["V", "4i", 0.45, 0, 0.3463], ["Ru", "4i", 0.0501, 0, 0.1514]], "relaxed_in": "r²SCAN", "starting_structure": "a calculated one from the Alexandria database"}, "values": {"plasma_frequency_eV": 4.69, "rms_fermi_velocity_1e5_m_per_s": 4.84, "resistivity_times_mean_free_path_1e-16_ohm_m2": 11.7, "lowest_plasma_frequency_eV": 3.83, "highest_plasma_frequency_eV": 5.72, "resistivity_times_mean_free_path_along_best_axis_1e-16_ohm_m2": 7.52, "resistivity_times_mean_free_path_along_worst_axis_1e-16_ohm_m2": 18.1}, "ground_state": {"method": "r²SCAN", "program": "dft", "energy_above_hull_meV_per_atom": 70, "magnetic_order": "antiferromagnetic", "kind_of_order_is_decided_in_this_method": false}, "notes_on_the_results": {"notes": ["The plasma frequency is 5.72 eV along b, 4.30 at 19° from [10−1] and 3.83 at 18° from [101], with a root mean square of 4.69. On their own k-mesh, these sums have 0.58 states per eV and atom at the Fermi level.", "The resistivity times λ is 7.52 × 10⁻¹⁶ Ω m² along b, 14.8 at 13° from [10−1] and 18.1 at 13° from [101], with a harmonic mean of 11.7.", "The remaining notes are on the crystal's structure and ground state.", "The magnetic order is undecided, since the lowest states are too close to rank with confidence. Only some starts reach its moments, and DFT often gives such a metal moments that the real one lacks, so this one's may not be real."]}, "run_times": {"this_property": ["r²SCAN single point with band energies, 12 runs (10 atoms, 576 k-points, spin-polarised): from 51 s (bands at 320 k-points) to 97 s (bands at 546 k-points) on 16 vCPUs (AMD EPYC), summing to 15 min.", "BoltzTraP2, band interpolation and Boltzmann transport, 4 runs (10 atoms, 18 bands): from 8 s (128 irreducible k-points) to 51 s (2,731 irreducible k-points) on 4 vCPUs (AMD EPYC), summing to 83 s.", "Together these used 4.0 vCPU-hours."]}}